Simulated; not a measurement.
{"formula": "TiTa3Mn2", "space_group": "P4/mmm", "property": "relaxed structure and formation energy", "method": {"name": "r²SCAN", "program": "dft", "known_error": "On alloys and other crystals with few anions or none in our tests, it missed measured formation enthalpies by 0.05 eV per atom and volumes by 1.5% on average. Its competing phases and elements may have used any of our builds. Put on one zero, their energies agreed within 0.13 meV per atom in nine of ten, but about one magnetic run in fifty ended in another state."}, "notes": ["A learned potential took the relaxation's first steps, and DFT finished it. No distortion of lower symmetry was looked for, except any that an order of spins or orbitals brings, so the crystal may be unstable against one.", "The values with spin–orbit coupling rest on a further run, with no atom moved. All the others leave it out.", "The hull is built from a list of measured and predicted phases of these elements, in the same method. Most of those were relaxed by a learned potential and then loosely by DFT, which in a few left the potential's cell as it was.", "In our tests the cohesive energies of 22 transition metals missed by 0.4 eV per atom on average, and a compound carries its elements' errors in proportion.", "The states at the Fermi level are averaged over about 0.1 eV.", "A label such as Ta1 counts that element's sites, in the structure's order.", "The formation energy is relative to ω-Ti (lower in r²SCAN than its usual form), bcc Ta and antiferromagnetic δ-Mn (lower in r²SCAN than its usual form).", "Our list of phases has no other structure of this formula, so none was compared."], "structure": {"cell": {"a": 3.061, "c": 9.726}, "sites": [["Ti", "1a", 0, 0, 0], ["Ta", "1d", 0.5, 0.5, 0.5], ["Ta", "2h", 0.5, 0.5, 0.1894], ["Mn", "2g", 0, 0, 0.3436]], "relaxed_in": "r²SCAN", "before_relaxation": {"source": "a calculated one from the Alexandria database", "space_group": "P4/mmm", "cell": {"a": 3.08, "c": 9.734}, "sites": [["Ti", "1a", 0, 0, 0], ["Ta", "1d", 0.5, 0.5, 0.5], ["Ta", "2h", 0.5, 0.5, 0.1879], ["Mn", "2g", 0, 0, 0.3428]]}}, "values": {"formation_energy_eV_per_atom": -0.052, "energy_above_hull_meV_per_atom": 39, "cohesive_energy_eV_per_atom": 5.89, "band_gap_eV": 0.0, "states_at_fermi_level_per_eV_per_atom": 0.58, "unenhanced_sommerfeld_coefficient_mJ_per_K2_per_mol_of_atoms": 1.38, "density_g_per_cm3": 12.76, "volume_Å3_per_atom": 15.19, "magnetic_order": "none", "formation_energy_with_spin_orbit_eV_per_atom": -0.062, "band_gap_with_spin_orbit_eV": 0.0, "states_at_fermi_level_with_spin_orbit_per_eV_per_atom": 0.62, "dimensions_of_bonding": 3, "is_polar": false, "nearest_neighbours_Å": {"Ta–Mn": 2.63, "Ti–Ta": 2.84}, "neighbours": {"Ti": "8 Ta at 2.84 Å and 4 Ti at 3.06 Å", "Ta1": "8 Mn at 2.65 Å and 6 Ta (2 at 3.02 and 4 at 3.06 Å)", "Ta2": "4 Mn at 2.63 Å, 4 Ti at 2.84 Å and 5 Ta (1 at 3.02 and 4 at 3.06 Å)", "Mn": "8 Ta (4 at 2.63 and 4 at 2.65 Å) and 5 Mn (1 at 3.04 and 4 at 3.06 Å)"}, "shortest_distances_of_other_pairs_Å": {"Ti–Mn": 3.34}, "lowest_mixture_of_other_formulas": [{"formula": "TiTa5Mn6", "space_group": "Cmmm", "share_of_atoms": 0.667, "formation_energy_eV_per_atom": -0.135, "structure_is_from": "Alexandria"}, {"formula": "Ta", "space_group": "P-42_1m", "share_of_atoms": 0.222, "formation_energy_eV_per_atom": -0.01, "lies_below_the_elements_reference": true, "structure_is_from": "the Materials Project"}, {"formula": "Ti", "share_of_atoms": 0.111}], "energy_above_that_mixture_meV_per_atom": 39}, "notes_on_the_results": {"notes": ["No lower state came from starting with parallel or opposed spins."]}, "run_times": {"relaxation_and_ground_state": ["The learned potential PET-OMat, first guess at the structure, which DFT may not use (6 atoms): 11 s on 4 vCPUs (AMD EPYC).", "r²SCAN single point, 28 runs: from 8 s (6 atoms, 128 k-points, spin-polarised) to 41 s (12 atoms, 200 k-points, spin-polarised, light settings) on 4 vCPUs (AMD EPYC), summing to 11 min.", "r²SCAN relaxation (6 atoms, 432 k-points, 5 steps): 13 s on 4 vCPUs (AMD EPYC).", "r²SCAN relaxation, 4 runs (6 atoms, 384 k-points, spin-polarised, 7 steps): 15 to 19 s each on 16 vCPUs (AMD EPYC), summing to 66 s.", "r²SCAN single point, 3 runs (6 atoms, spin-polarised, light settings): from 28 s (324 k-points) to 39 s (400 k-points) on 4 vCPUs (AMD EPYC), summing to 97 s.", "r²SCAN single point with band energies (6 atoms, 486 k-points, bands at 234 k-points): 20 s on 4 vCPUs (AMD EPYC).", "r²SCAN single point with density of states (6 atoms, 200 k-points, 1,600-point k-mesh for the density of states): 18 s on 4 vCPUs (AMD EPYC).", "r²SCAN+SOC single point with density of states (6 atoms, 200 k-points, 1,600-point k-mesh for the density of states): 13 s on 16 vCPUs (AMD EPYC).", "Together these used 74 vCPU-minutes."]}}